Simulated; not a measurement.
{"formula": "Sr2CaTaO6", "space_group": "P2_1/c", "property": "orbital make-up of the electronic states", "method": {"name": "r²SCAN, with Löwdin's projections of the states", "program": "our DFT code", "known_error": "In our tests on 61 crystals, our DFT code and VASP agreed within 0.05 eV on a centre and 1 point on a share nine times in ten, but another choice of orbitals often changes a share by 10 to 60% of itself, and typically moves a centre by 0.1 eV, or by 0.3 for an early metal's d and 0.7 for a metal's p."}, "notes": ["Our DFT code projects the states on free atoms' orbitals, made orthogonal by Löwdin's method, and our own script averages over energy, so counts and shares are approximate.", "A shell's centre is the mean energy of the middle 80% of its filled states, over all its element's atoms, and its marks are the means around their 10% and 90% points. Its count includes its share of the bonds, so a formally empty shell has one too.", "What a shell has below the lowest energy that is counted, as in the 2s bands of N, O and F, is left out, so its count can be short.", "Energies are from the Fermi level, and states are counted down to −12 eV. A shell may have gaps between its marks, so its centre is a mean and needn't be a level. Weight in a distant band can pull a mark far out, and the centre too.", "Densities of states are of both spins, and are converged to about 5%, except beside narrow peaks and in dips. Those at the Fermi level are averaged over about 0.1 eV, so beside a steep edge they take in its tail.", "The rest of the states lies in shells that aren't named, such as most elements' outer s, or in no orbital, as between the atoms. Most metals' empty p shells aren't projected on, so their neighbours' counts and shares take in part of that weight.", "The empty d shells of Sr and Ca are projected on for the shares, and not for the counts.", "The d shells of Sr and Ca are wide enough to take in part of the neighbours' states, so their weight at the Fermi level can be too high.", "These states are calculated without spin–orbit coupling, which would split Ta 5d.", "The remaining notes are on the crystal's structure and ground state.", "r²SCAN can give a metal moments that are too large, or that the real one lacks, and can choose the wrong order."], "caution": "The crystal's structure or ground state is in some doubt; see the notes after the results.", "structure": {"cell": {"a": 5.807, "b": 5.98, "c": 10.072, "beta": 124.85}, "sites": [["Sr", "4e", 0.2315, 0.0479, 0.7459], ["Ca", "2a", 0, 0, 0], ["Ta", "2d", 0.5, 0, 0.5], ["O", "4e", 0.1834, 0.1902, 0.4568], ["O", "4e", 0.2594, 0.7308, 0.4461], ["O", "4e", 0.3623, 0.0336, 0.2696]], "relaxed_in": "r²SCAN", "starting_structure": "a calculated one from the Alexandria database"}, "values": {"filled_shells": {"Ta 5d": {"electrons_per_atom": 2.3, "centre_eV": -3.08, "lower_mark_eV": -3.5, "upper_mark_eV": -2.5}, "O 2p": {"electrons_per_atom": 5.1, "centre_eV": -1.59, "lower_mark_eV": -3.3, "upper_mark_eV": -0.3}}, "states_at_the_fermi_level_per_eV_per_atom": 0.42, "mean_states_per_eV_per_atom_in_ranges_from_the_fermi_level": {"−1.5 to 0 eV": 1.11, "−0.3 to 0 eV": 0.81, "0 to 0.3 eV": 0.33, "0 to 1.5 eV": 0.067}, "shares_at_the_fermi_level_percent": {"O 2p": 95, "Sr 4d": 2, "Ca 3d": 1, "the rest": 2}, "states_at_the_fermi_level_per_eV_per_atom_of_its_element": {"Sr 4d": 0.047, "Ca 3d": 0.034, "Ta 5d": 0.012, "O 2p": 0.66}}, "ground_state": {"method": "r²SCAN", "program": "our DFT code", "energy_above_hull_meV_per_atom": 89, "magnetic_order": "ferromagnetic", "kind_of_order_is_decided_in_this_method": false}, "notes_on_the_results": {"notes": ["Within 1.5 eV of the Fermi level the density of states, per eV and atom and averaged over about 0.1 eV, is highest (1.67) at −0.40 eV. It stays above half of that from −1.33 to −0.12 eV. Within 1.5 eV of the Fermi level it is lowest (0.000) at the upper end of that range.", "The remaining notes are on the crystal's structure and ground state.", "The magnetic order is undecided, since the lowest states are too close to rank with confidence.", "The crystal's carriers and moments are those of holes in its anions' p bands. A functional without exact exchange spreads such holes too far, and so can a hybrid on the same symmetric structure. A real crystal would probably trap them, on single anions or in bonds between two, and not be a magnetic metal."]}, "run_times": {"this_property": ["Our DFT code, r²SCAN single point with density of states, 2 runs (20 atoms, 180 k-points, 1,056-point k-mesh for the density of states, spin-polarised): 2.2 to 2.4 min each on 16 vCPUs (AMD EPYC).", "Of these, the runs added for the analysis of the shells (methods run: r²SCAN) used 38 vCPU-minutes.", "Of these, the runs added for the analysis of the Fermi level (methods run: r²SCAN) used 35 vCPU-minutes.", "A calculation may also rest on runs that weren't added for it."]}}